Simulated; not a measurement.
{"formula": "ScRu2Be2", "space_group": "P4/mbm", "property": "Mössbauer parameters", "of": {"nucleus": "99Ru"}, "method": {"name": "r²SCAN", "program": "dft", "known_error": "In our tests its isomer shifts missed 11 measured ones by 0.06 mm/s on average, of a range of 1.9."}, "notes": ["The parameters are for atoms at rest. Velocities are for the γ ray of 89.4 keV. The coupling is eQVzz, for the excited level's tabulated quadrupole moment Q of +231 mb (Stone, IAEA, INDC(NDS)-0833, 2021).", "The hyperfine field rests on the calculated magnetic order, leaves out its orbital and dipolar parts, which can be as large, and isn't given as a value. In our tests on two oxides, with parallel spins, it was 0.9 and 2.9 times the measured one.", "The isomer shift is against Ru metal, from the density at the nucleus by a straight line that is fitted to the measured shifts of 11 sites. Four of those are complex ions, which we calculated in salts of our own choice. We haven't compared this nucleus's calculated couplings with measured ones.", "The gradients are those of the magnetic state, whose order, uneven filling of the orbitals or slight distortion can give a site a gradient or an asymmetry that the structure's symmetry forbids.", "The remaining notes are on the crystal's structure and ground state.", "r²SCAN can choose the wrong magnetic order, or give one to a crystal that really has none."], "caution": "The crystal's structure or ground state is in some doubt; see the notes after the results.", "values": {"sites": {"Ru": {"isomer_shift_mm_per_s": -0.29, "quadrupole_coupling_mm_per_s": -0.63, "Vzz_1e21_V_per_m2": -8.08, "asymmetry": 0.55, "Vzz_axis": "along c", "contact_hyperfine_field_T": null}}}, "structure": {"cell": {"a": 6.318, "c": 3.082}, "sites": [["Sc", "2a", 0, 0, 0], ["Ru", "4h", 0.1702, 0.6702, 0.5], ["Be", "4g", 0.384, 0.884, 0]], "relaxed_in": "r²SCAN", "starting_structure": "a calculated one from the Open Quantum Materials Database"}, "ground_state": {"method": "r²SCAN", "program": "dft", "energy_above_hull_meV_per_atom": 2, "magnetic_order": "antiferromagnetic"}, "notes_on_the_results": {"notes": ["At Ru the calculation gives a contact hyperfine field of size 0.4 T.", "By Löwdin's projections, Ru's d orbitals hold 7.34 electrons, and dxy + dx²−y² − (dxz + dyz)/2 − dz² is +0.03, with z along the axis of Vzz. These counts move charge from anions to cations, so they compare only between sites with like neighbours, and to about 0.03 electron. A positive imbalance makes Vzz more positive, but uneven p orbitals, which aren't counted, often outweigh it.", "The remaining notes are on the crystal's structure and ground state.", "Calculated moments can open a gap as narrow as this crystal's in one that is really a metal, as r²SCAN's do in TaSe₂, though a real gap may also be wider.", "The ground state leaves out spin–orbit coupling, which is strong on Ru, and can change or remove the moments, and with them the order and any gap."]}, "run_times": {"this_property": ["r²SCAN single point with electric field gradients, 2 runs (20 atoms, spin-polarised): 30 s (360 k-points) and 70 s (700 k-points) on 16 vCPUs (Intel Xeon).", "r²SCAN single point (20 atoms, 360 k-points, spin-polarised): 41 s on 16 vCPUs (Intel Xeon).", "Together these used 38 vCPU-minutes."]}}